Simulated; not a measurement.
{"formula": "Li2(OH)I", "space_group": "Pnma", "property": "electric field gradients and quadrupole couplings", "method": {"name": "r²SCAN", "program": "dft", "known_error": "In our tests on 74 crystals, 83 quadrupole couplings of various elements lay typically 10% from the measured ones, and within 25% four times in five, though small ones can be far off."}, "notes": ["The gradients are for atoms at rest. Vzz is the tensor's principal value of largest size. A coupling is the size of eQVzz/h, for the isotope's tabulated quadrupole moment Q (Stone, IAEA, INDC(NDS)-0833, 2021).", "Spin–orbit coupling is left out, which can move the gradients at and beside I. In our tests it moved some heavy elements' by next to nothing, and Bi's in Bi₂Se₃ by over half.", "Our tests had no ²H. Where water or a CH₃, NH₃ or NH₄ group turns, a measured coupling is an average, and can be far smaller.", "The remaining notes are on the crystal's structure and ground state.", "The gap in r²SCAN is typically 20 to 30% too narrow, by our tests.", "With spin–orbit coupling a gap in r²SCAN is usually too narrow, so it needn't be nearer the real one than the gap without."], "caution": "Some of these results are doubtful; see the notes after them.", "structure": {"cell": {"a": 10.335, "b": 5.556, "c": 6.664}, "sites": [["Li", "8d", 0.1095, 0.0004, 0.061], ["O", "4c", 0.4804, 0.25, 0.4177], ["H", "4c", 0.4499, 0.25, 0.2804], ["I", "4c", 0.3258, 0.25, 0.9154]], "relaxed_in": "r²SCAN", "starting_structure": "a calculated one from the Materials Project"}, "values": {"sites": {"Li": {"Vzz_1e21_V_per_m2": 0.21, "asymmetry": 0.89, "isotope": "7Li", "quadrupole_coupling_size_MHz": 0.202, "highest_NQR_line_MHz": 0.114}, "O": {"Vzz_1e21_V_per_m2": 12.5, "asymmetry": 0.06, "isotope": "17O", "quadrupole_coupling_size_MHz": 7.73, "highest_NQR_line_MHz": 2.32}, "H": {"Vzz_1e21_V_per_m2": 4.27, "asymmetry": 0.0, "isotope": "2H", "quadrupole_coupling_size_MHz": 0.295, "highest_NQR_line_MHz": 0.221}, "I": {"Vzz_1e21_V_per_m2": 8.67, "asymmetry": 0.36, "Vzz_axis": "at 61° to the line to its nearest atom, an H", "isotope": "127I", "quadrupole_coupling_size_MHz": 144, "highest_NQR_line_MHz": 42.2}}}, "ground_state": {"method": "r²SCAN", "program": "dft", "energy_above_hull_meV_per_atom": 0, "magnetic_order": "none"}, "notes_on_the_results": {"notes": ["By Löwdin's projections, I's p orbital along the axis of Vzz holds 1.85 electrons, and the two across it 1.91 each on average. These counts move charge from anions to cations, so they compare only between sites with like neighbours, and to about 0.03 electron. In our tests an imbalance of under 0.2 electron followed the gradient poorly.", "Where the asymmetry is near 1, Vzz's sign and axis say little.", "The remaining notes are on the crystal's structure and ground state.", "The competing phase LiI in space group P6_3mc has its ions in tetrahedra, and isn't the usual form, which is rock salt."]}, "run_times": {"this_property": ["r²SCAN single point with electric field gradients (20 atoms, 108 k-points): 14 s on 4 vCPUs (AMD EPYC).", "r²SCAN single point (20 atoms, 108 k-points): 23 s on 4 vCPUs (AMD EPYC).", "Together these used 2.5 vCPU-minutes."]}}